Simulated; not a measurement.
{"formula": "SrMnRuP2", "space_group": "I-4m2", "property": "magnetic ground state among collinear orders", "method": {"name": "r²SCAN", "program": "dft", "known_error": "On metals of V to Ni other than oxides and halides in our tests, it told rightly whether a magnet has a net moment or is an antiferromagnet in 82 of 96, made strong magnets' net moments 14% too large on average, and gave moments to 13 of 22 that have no magnetic order. Its competing phases and elements may have used any of our builds. Put on one zero, their energies agreed within 0.13 meV per atom in nine of ten, but about one magnetic run in fifty ended in another state."}, "notes": ["The moments are spins alone, and a site's is that within a sphere whose radius is about 0.4 of its atom's shortest bond.", "Plain r²SCAN's moments in the antiferromagnetic metals that we tested were about right where the measured ones are large, but 1 to 2 μB too high where those are about 2 μB or less. Plain r²SCAN also gives moments, small or large, to many metals that have no magnetic order."], "caution": "Some of these results are doubtful; see the notes after them.", "structure": {"cell": {"a": 3.921, "c": 11.912}, "sites": [["Sr", "2a", 0, 0, 0], ["Mn", "2c", 0, 0.5, 0.25], ["Ru", "2d", 0, 0.5, 0.75], ["P", "4e", 0, 0, 0.3573]], "relaxed_in": "r²SCAN", "starting_structure": "a calculated one from the Open Quantum Materials Database"}, "values": {"magnetic_order": "antiferromagnetic", "kind_of_order_is_decided_in_this_method": false, "net_moment_μB_per_formula_unit": 0.0, "site_moments_μB": {"Mn": [2.98, -2.98], "P": [0.06, -0.06, 0.0]}, "list_of_orders": [{"order": "parallel spins", "energy_meV_per_magnetic_atom": 0}, {"order": "spins opposed in none of the Mn–Mn pairs at 3.87 Å and all at 6.69 Å", "energy_meV_per_magnetic_atom": 8.5}, {"order": "spins opposed in 1/4 of the Mn–Mn pairs at 3.87 Å and 1/4 at 6.69 Å", "energy_meV_per_magnetic_atom": 13.9}, {"order": "the ground state's order (spins opposed in half of the Mn–Mn pairs at 3.87 Å and half at 6.69 Å)", "energy_meV_per_magnetic_atom": 23}, {"order": "spins opposed in all of the Mn–Mn pairs at 3.87 Å and half at 6.69 Å", "energy_meV_per_magnetic_atom": 80}]}, "ground_state": {"method": "r²SCAN", "program": "dft", "energy_above_hull_meV_per_atom": 100}, "notes_on_the_results": {"notes": ["By their coarse meshes of k-points, the list's energies can be several meV off.", "The magnetic order is undecided, since the lowest states are too close to rank with confidence. One of them has a net moment of 2.4 μB per formula unit, and the values are for another. Spins are opposed in half of the Mn–Mn pairs at 3.92 Å and in all at 5.55 Å. The spins form alternating (101) layers, 3.7 Å apart.", "This is the lowest state found from six collinear starts. The list's distances and energies, per Mn, are from rougher runs with fewer k-points, on the structure relaxed from parallel spins. With the two compared states relaxed and with the full k-points, this state lies 0.9 meV per Mn below parallel spins. The list leaves out the state without moments, which lies at +845.", "In its magnetic order, a distortion strains the crystal by up to 0.5% and shifts atoms by up to 0.03 Å, which is averaged out in the structure that is given."]}}